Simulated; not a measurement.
{"formula": "BaSr2F6", "space_group": "I4/mmm", "property": "effective masses", "method": {"name": "r²SCAN without spin–orbit coupling or phonons, as the bare bands' conductivity masses, averaged over each edge's carriers at 300 K", "program": "The DFT code and BoltzTraP2 26.3.1", "known_error": "We have no test on bands as narrow as its holes', whose masses depend strongly on the functional, and whose real carriers often hop as small polarons, while in our tests the electrons' masses of 12 semiconductors were 8% off HSE06's."}, "notes": ["A carrier's mass is the harmonic mean over directions.", "The distance to the next band is the least at one k-point, among the states within 0.1 eV of the edge.", "Coordinates of k are in the reciprocal axes of the conventional cell.", "The remaining notes are on the crystal's structure and ground state.", "The gap of a halide in r²SCAN is typically 25 to 35% too narrow, by our tests."], "values": {"electron_mass_mₑ": 0.61, "electron_masses_by_direction_mₑ": {"in the ab plane": 0.56, "along c": 0.76}, "electron_density_of_states_mass_mₑ": 0.6, "effective_density_of_conduction_states_at_300_K_per_cm3": 1.2e+19, "conduction_bottom_at": "Γ", "distance_to_the_next_conduction_band_eV": 0.83, "hole_mass_mₑ": 5.5, "hole_masses_by_direction_mₑ": {"in the ab plane": 4.3, "along c": 12}, "hole_density_of_states_mass_mₑ": 14, "effective_density_of_valence_states_at_300_K_per_cm3": 1.3e+21, "valence_top_at": "near k = (0.28, 0.28, 0)", "distance_to_the_next_valence_band_eV": 0.0}, "structure": {"cell": {"a": 4.177, "c": 17.895}, "sites": [["Ba", "2a", 0, 0, 0], ["Sr", "4e", 0, 0, 0.3295], ["F", "4d", 0, 0.5, 0.25], ["F", "8g", 0, 0.5, 0.0904]], "relaxed_in": "r²SCAN", "starting_structure": "a calculated one from the Alexandria database"}, "ground_state": {"method": "r²SCAN", "program": "dft", "energy_above_hull_meV_per_atom": 14, "magnetic_order": "none"}, "run_times": {"this_property": ["r²SCAN single point with band energies, 2 runs (9 atoms, 64 k-points): 7 s (bands at 1 k-point) and 18 s (bands at 48 k-points) on 4 vCPUs (AMD EPYC).", "r²SCAN single point with band energies, 4 runs (9 atoms, 64 k-points): from 10 s (bands at 270 k-points) to 14 s (bands at 320 k-points) on 16 vCPUs (AMD EPYC), summing to 49 s.", "BoltzTraP2, band interpolation and Boltzmann transport (9 atoms, 11 bands, 532 irreducible k-points): 9 s on 4 vCPUs (AMD EPYC).", "Together these used 15 vCPU-minutes."]}}